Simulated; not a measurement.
{"conductor": "CoSi2 (fluorite)", "boundary": "Σ25 (430)[001] symmetric tilt boundary", "disorientation_deg": 16.3, "series": ["The resistance of grain boundaries in CoSi2 (fluorite): symmetric tilt about [001]", "The resistance of the Σ25 (430)[001] symmetric tilt boundary in cubic conductors"], "method": "Landauer transmission at zero bias between two semi-infinite perfect crystals, from plane-wave PAW DFT in our DFT code, in r²SCAN, PBEsol and LDA, all on one structure. The junction's potential comes from a slab of 304 atoms, with about 15 Å or more of each crystal, k-points that span 57 Å or more, Fermi–Dirac occupations at 300 K and no search for lower electronic states. Each crystal's potential comes from a bulk run of its own. The plane waves fade out smoothly around 510 eV in r²SCAN, 390 eV in PBEsol and 510 eV in LDA. The conductance per area, G, is averaged over the electrons' energies at 300 K, with the atoms at rest, and is summed over 252 inequivalent k-points in r²SCAN, which the program refined. With G₁ and G₂ the perfect crystals' ballistic conductances, the specific resistance is 1/G − (1/G₁ + 1/G₂)/2, a formula that takes the arriving electrons' directions to be randomised. G is both spins' sum, as if they mixed freely in the crystals. 1 fΩ m² is 10⁻¹⁵ Ω m². In r²SCAN, PBEsol and LDA we left out the program's second self-consistent run, at 300 K and on refined k-points.", "structure_found_by": "The clean boundary is flat, ordered and at 0 K. 9,293 trials on interatomic potentials, ranked by the learned potential PET-MAD, proposed its forms, at the crystal's own composition. r²SCAN relaxed the best in a periodic bicrystal, whose boundaries are about 12 Å apart, and this is the lowest that ended soundly, or the simplest that ties with it. It was then set between two perfect crystals at r²SCAN's lattice, which were held at the offset of that bicrystal's grains, and r²SCAN relaxed the 24 Å between them again, in a slab with about 7 Å or more of each.", "tests": "On 15 ordered grain boundaries in 11 conductors, 25 Å of each crystal in the slab changed the resistance by at most 0.5%. Relaxing a region about 10 Å thicker around each of those boundaries changed its resistance by at most 2%. As a second code, SIESTA with TBtrans repeated 200 of our smaller ordered boundaries in PBEsol, on the same structures and by the same formula. Of those, 95 had a guest, and 183 were drawn at random. It gave no result on 2 more. Our DFT code's whole resistance differed from SIESTA's by a median 1.3%, and by at most 20%.", "lab_check": "We found no usable measurement of the resistance of a boundary or fault in such a compound. On elemental metals' clean boundaries this method missed its lab check, as in earlier studies, since real polycrystals resisted up to several times as much.", "doubts": ["Some of these results are doubtful; see the notes after them."], "results": {"r²SCAN": {"specific_resistance_fOhm_m2": 1.4, "conductance_per_fOhm_m2": 0.3765, "perfect_crystal's_ballistic_conductance_per_fOhm_m2": 0.799, "percent_of_channels_reflected": 52.9, "specific_resistance_by_spin_fOhm_m2": {"up": 2.8, "down": 2.82}, "program's_estimate_of_the_k_sum's_error_in_the_conductance_percent": 0.6}, "PBEsol": {"specific_resistance_fOhm_m2": 1.4, "conductance_per_fOhm_m2": 0.3785, "perfect_crystal's_ballistic_conductance_per_fOhm_m2": 0.805, "percent_of_channels_reflected": 53.0, "specific_resistance_by_spin_fOhm_m2": {"up": 2.8, "down": 2.8}, "program's_estimate_of_the_k_sum's_error_in_the_conductance_percent": 0.6}, "LDA": {"specific_resistance_fOhm_m2": 1.39, "conductance_per_fOhm_m2": 0.3795, "perfect_crystal's_ballistic_conductance_per_fOhm_m2": 0.806, "percent_of_channels_reflected": 52.9, "specific_resistance_by_spin_fOhm_m2": {"up": 2.79, "down": 2.79}, "program's_estimate_of_the_k_sum's_error_in_the_conductance_percent": 0.6}}, "range_across_methods_as_percent_of_their_mean": 0.7, "resistivity_that_one_such_boundary_across_a_line_every_10_nm_would_add_uOhm_cm": {"r²SCAN": 14.0, "PBEsol": 14.0, "LDA": 13.9}, "copper_calculated_likewise": {"boundary": "Σ5 (210)[001] symmetric tilt boundary", "specific_resistance_fOhm_m2": {"r²SCAN": 0.142, "PBEsol": 0.14, "LAK": 0.146}, "this_boundary's_over_that": {"r²SCAN": 9.9, "PBEsol": 10}}, "the_boundary": {"about": "In r²SCAN, for the clean boundary in the periodic bicrystal. A bond joins unlike atoms within 2.88 Å. An atom is disturbed if its neighbours lie, as a root mean square, over a tenth of the shortest bond from their places in either grain. The grains are distorted even in their middles, so the bicrystal's two boundaries interact. ", "lattice_constants_A": [5.316, 5.316, 5.316], "energy_J_m2": 0.959, "excess_volume_A3_per_A2": -0.07, "repeat's_area_A2": 70.6, "the_boundary's_plane_is": "a mirror", "disturbed_atoms_per_nm2": 53.8, "net_bonds_missing_per_nm2": -2.8, "shortest_distances_A": {"bicrystal": {"Co–Co": 2.58, "Co–Si": 2.17, "Si–Si": 2.41}, "bulk": {"Co–Co": 3.76, "Co–Si": 2.3, "Si–Si": 2.66}}}, "its_electrons": {"method": "r²SCAN", "percent_reflected_at_0.15_eV_below_the_Fermi_level_at_it_and_0.15_eV_above": [52, 53, 54], "least_and_most_Bader_charge_e": {"between_the_crystals": {"Co": [-1.43, -0.11], "Si": [0.32, 0.63]}, "in_the_lower_crystal": {"Si": 0.58, "Co": -1.16}}}, "structure": {"repeat_in_the_plane_A": [[5.3155, 0.0, 0.0], [-2.6578, 13.2889, 0.0]], "lower_crystal": {"fills_the_heights_below_A": -0.431, "vectors_A": [[-5.3155, 0.0, 0.0], [2.6578, -13.2889, 0.0], [0.0, 3.7209, 0.5316]], "atoms_A": [["Co", -3.987, 7.442, 0.233], ["Si", -2.658, 7.176, 2.093], ["Si", 0.0, 6.644, 5.814]]}, "atoms_between_A": [["Co", 1.329, 3.721, -0.286], ["Si", 2.666, 5.573, -0.018], ["Si", -0.008, 5.573, -0.018], ["Co", 1.329, 7.429, 0.233], ["Si", 2.65, 9.294, 0.489], ["Si", 0.008, 9.294, 0.489], ["Co", 1.329, 11.162, 0.744], ["Si", 2.645, 13.03, 1.014], ["Si", 0.012, 13.03, 1.014], ["Co", 3.987, 1.606, 1.292], ["Si", 0.012, 3.454, 1.594], ["Si", 2.646, 3.454, 1.594], ["Co", 3.987, 5.301, 1.868], ["Si", 0.004, 7.159, 2.098], ["Si", 2.654, 7.159, 2.098], ["Co", -1.329, 9.023, 2.333], ["Si", -0.02, 10.898, 2.577], ["Si", 2.677, 10.898, 2.577], ["Co", -1.329, 12.777, 2.851], ["Si", 2.657, 1.347, 3.152], ["Si", 0.001, 1.347, 3.152], ["Co", 1.329, 3.191, 3.491], ["Si", 2.682, 5.032, 3.751], ["Si", -0.025, 5.032, 3.751], ["Co", 1.329, 6.883, 3.967], ["Si", 2.651, 8.751, 4.179], ["Si", 0.007, 8.751, 4.179], ["Co", 1.329, 10.63, 4.4], ["Si", 2.625, 12.512, 4.671], ["Si", 0.033, 12.512, 4.671], ["Co", 3.987, 1.102, 5.014], ["Si", 0.033, 2.937, 5.375], ["Si", 2.625, 2.937, 5.375], ["Co", 3.987, 4.754, 5.682], ["Si", 0.014, 6.613, 5.83], ["Si", 2.644, 6.613, 5.83], ["Co", -1.329, 8.473, 6.038], ["Si", 2.692, 10.367, 6.21], ["Si", -0.034, 10.367, 6.21], ["Co", -1.329, 12.279, 6.489], ["Si", 2.656, 0.857, 6.858], ["Si", 0.002, 0.857, 6.858], ["Co", 1.329, 2.698, 7.358], ["Si", -0.055, 4.506, 7.581], ["Si", 2.713, 4.506, 7.581], ["Co", 1.329, 6.32, 7.724], ["Si", 2.666, 8.177, 7.878], ["Si", -0.008, 8.177, 7.878], ["Co", 1.329, 10.072, 8.017], ["Si", 0.096, 11.998, 8.218], ["Si", 2.561, 11.998, 8.218], ["Co", 3.987, 0.666, 8.755], ["Si", 2.633, 2.488, 9.241], ["Si", 0.025, 2.488, 9.241], ["Si", 0.08, 6.077, 9.612], ["Si", 2.578, 6.077, 9.612], ["Co", 3.987, 4.245, 9.727], ["Si", 2.712, 9.793, 9.788], ["Si", -0.054, 9.793, 9.788], ["Co", -1.329, 7.856, 9.809], ["Co", -1.329, 11.715, 9.892], ["Si", 2.579, 0.289, 10.41], ["Si", 0.079, 0.289, 10.41], ["Si", 2.641, 11.486, 11.629], ["Si", 0.017, 11.486, 11.629], ["Si", 0.067, 7.906, 11.629], ["Si", 2.614, 3.902, 11.629], ["Si", 2.59, 7.906, 11.629], ["Si", 0.044, 3.902, 11.629], ["Co", 3.987, 5.986, 11.629], ["Co", 1.329, 9.754, 11.629], ["Co", 1.329, 5.905, 11.629], ["Co", 1.329, 1.912, 11.629], ["Si", 2.579, 0.289, 12.848], ["Si", 0.079, 0.289, 12.848], ["Co", -1.329, 11.715, 13.365], ["Co", -1.329, 7.856, 13.448], ["Si", 2.712, 9.793, 13.469], ["Si", -0.054, 9.793, 13.469], ["Co", 3.987, 4.245, 13.53], ["Si", 0.08, 6.077, 13.645], ["Si", 2.578, 6.077, 13.645], ["Si", 2.633, 2.488, 14.016], ["Si", 0.025, 2.488, 14.016], ["Co", 3.987, 0.666, 14.502], ["Si", 0.096, 11.998, 15.039], ["Si", 2.561, 11.998, 15.039], ["Co", 1.329, 10.072, 15.24], ["Si", -0.008, 8.177, 15.38], ["Si", 2.666, 8.177, 15.38], ["Co", 1.329, 6.32, 15.533], ["Si", -0.055, 4.506, 15.676], ["Si", 2.713, 4.506, 15.676], ["Co", 1.329, 2.698, 15.899], ["Si", 0.002, 0.857, 16.4], ["Si", 2.656, 0.857, 16.4], ["Co", -1.329, 12.279, 16.768], ["Si", -0.034, 10.367, 17.048], ["Si", 2.692, 10.367, 17.048], ["Co", -1.329, 8.473, 17.219], ["Si", 2.644, 6.613, 17.427], ["Si", 0.014, 6.613, 17.427], ["Co", 3.987, 4.754, 17.575], ["Si", 2.625, 2.937, 17.882], ["Si", 0.033, 2.937, 17.882], ["Co", 3.987, 1.102, 18.244], ["Si", 0.033, 12.512, 18.586], ["Si", 2.625, 12.512, 18.586], ["Co", 1.329, 10.63, 18.857], ["Si", 0.007, 8.751, 19.078], ["Si", 2.651, 8.751, 19.078], ["Co", 1.329, 6.883, 19.291], ["Si", -0.025, 5.032, 19.506], ["Si", 2.682, 5.032, 19.506], ["Co", 1.329, 3.191, 19.766], ["Si", 0.001, 1.347, 20.105], ["Si", 2.657, 1.347, 20.105], ["Co", -1.329, 12.777, 20.406], ["Si", 2.677, 10.898, 20.68], ["Si", -0.02, 10.898, 20.68], ["Co", -1.329, 9.023, 20.924], ["Si", 2.654, 7.159, 21.159], ["Si", 0.004, 7.159, 21.159], ["Co", 3.987, 5.301, 21.389], ["Si", 2.646, 3.454, 21.663], ["Si", 0.012, 3.454, 21.663], ["Co", 3.987, 1.606, 21.965], ["Si", 0.012, 13.03, 22.243], ["Si", 2.645, 13.03, 22.243], ["Co", 1.329, 11.162, 22.513], ["Si", 0.008, 9.294, 22.768], ["Si", 2.65, 9.294, 22.768], ["Co", 1.329, 7.429, 23.024], ["Si", -0.008, 5.573, 23.275], ["Si", 2.666, 5.573, 23.275], ["Co", 1.329, 3.721, 23.543]], "upper_crystal": {"fills_the_heights_above_A": 23.689, "vectors_A": [[5.3155, 0.0, 0.0], [-2.6578, 13.2889, 0.0], [0.0, -3.7209, 0.5316]], "atoms_A": [["Co", 6.644, 5.847, 11.862], ["Si", 5.316, 6.113, 13.722], ["Si", 2.658, 6.644, 17.443]]}}, "notes_on_the_results": {"doubts": ["Few or none of the search's random starts led straight to this form, so a lower one may well exist.", "The bicrystal in which it was searched was distorted even in its grains' middles, so thicker grains may have another form.", "In r²SCAN, PBEsol and LDA: the program warned of lost moment."]}, "run_times": ["r²SCAN relaxation between two leads, in our DFT code (214 atoms): 730 s on 32 vCPUs (AMD EPYC).", "r²SCAN transmission in our DFT code (304 atoms): 399 s on one H100.", "PBEsol transmission in our DFT code (304 atoms): 301 s on one H100.", "LDA transmission in our DFT code (304 atoms): 339 s on one H100."]}